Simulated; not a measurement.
{"material": "amorphous SiO₂/largely crystalline HfO₂ with an oxide layer of 50% W and 50% Zr, at 10.9×10¹⁴ cations/cm²", "family": "thinner and thicker dipole layers between amorphous silica and largely crystalline hafnia", "design": {"dopant": "Zr", "codopant": "W", "share": 50, "cations": 12}, "added_cations_1e14_per_cm2": {"W": 5.44, "Zr": 5.44}, "method": "Learned potentials made this structure. NEP89 quenched the two films, and PET-MAD relaxed them, and then, with every mass set to 25 u, melted the middle of the stack at 5000 K, held it at 3200 K for 4.5 ps, cooled it to 1400 K in 9 ps and then to 100 K, and relaxed it. r²SCAN at 500 eV (PAW, Γ point, dipole correction) then relaxed it for up to 12 steps, towards 0.12 eV/Å. Atoms tagged 0 stayed where the potentials put them, and those tagged 2 moved as one body. The undoped stacks' and crystalline oxides' values were calculated beforehand in the DFT code, with the same PAW files. A threshold shift is the vacuum step of a blank, which is the same stack with a layer of HfO₂, less this stack's. The blank's layer has as many cations as this one. What HSE06 adds to the blank is taken from a blank with eight. No cell was tested for whether bonds still join the silica to the hafnia.", "check_against_measurements": "At this dose the method failed its check. With La, Al and Y, mean shifts from the blank were 0.37 V off, where predicting no shift gives 0.29, though the three came out in the measured order. From the stack with no layer, which wasn't the check's zero, they were 0.20 V off. The measured values were interpolated or scaled from other doses, and the other elements and quantities are unchecked at this one. No measured shift was compared for W. No measured shift was compared for Zr.", "limits": "There is no silicon channel, gate metal or fixed charge, and the layer was put at the interface by hand. The potentials have no explicit long-range electrostatics. PET-MAD's energies favour large dipoles more than r²SCAN's do, so it probably exaggerates differences between layers. The slab's free faces can set its gap. The melt's height is fixed by an assumed volume for each oxide, which the added thickness mostly repeats.", "note": "This is one small glass. Its step scatters from glass to glass by 0.6 to 1.2 V, depending on the layer, so only the mean of many is a prediction. A state's shares are as the DFT code divides it among the atoms, and another division would give other shares.", "zero_of_the_shifts": "The blank only adds HfO₂ to HfO₂, which should shift nothing, yet its vacuum step lies 0.41 ± 0.05 V from that of the stack with no layer, for an unknown cause. So the zero of these shifts is unsure by about that much, and those from the blank were mostly more negative than the measured ones. This layer's mean shift is negative from the blank and positive from the stack with no layer, so the calculation doesn't show which way it moves a threshold.", "threshold_shift_of_all_cells_V": {"mean": -0.16, "standard_error": 0.068, "cells": 128, "mean_from_the_stack_with_no_layer": 0.25}, "r2SCAN": {"vacuum_step_hafnia_less_silica_eV": -0.787, "slab_gap_eV": 2.375, "highest_filled_state_shares": {"O": 0.95, "Si": 0.0, "Hf": 0.05, "W": 0.0, "Zr": 0.0}, "lowest_empty_state_shares": {"O": 0.37, "Si": 0.0, "Hf": 0.02, "W": 0.54, "Zr": 0.07}, "threshold_shift_V": -1.008, "largest_force_left_eV_per_angstrom": 1.671, "dopants": {"W": {"effective_coordination_number": 4.79, "oxygen_bond_angstrom": 1.841, "share_of_its_oxygens_on_Si": 0.25, "share_of_its_oxygens_on_Hf": 0.39}, "Zr": {"effective_coordination_number": 5.14, "oxygen_bond_angstrom": 2.071, "share_of_its_oxygens_on_Si": 0.16, "share_of_its_oxygens_on_Hf": 0.4}}, "Si_O_Si_bridges": 43, "oxygens_on_one_Si": 10, "O_O_bonds": 0}, "structure_from_the_learned_potentials": {"cell_angstrom": [10.5, 10.5, 32.0], "elements": "O O O O O O O O O O Si O O Si O Si O Si Si Si O O Si O Si Si O O O O O O O O O Si Si Si Si O O O O Si Si Si Si O O O O O O Si O Si Si Si O Si Si O O O Si O O O O O O O O O Hf O O Hf O O O O Hf Hf O Hf Hf O O O O O O O Hf Hf Hf O O O Hf O O O O Hf O O O O O Hf Hf O O O O Hf O O O Hf Hf O O Hf Hf O O O Hf O Hf O O Hf Hf O Hf O Hf O O O O O O O O O O O O W O O O O O W O Zr O O Zr O W O O O Zr O Zr O O W O Zr Zr W O O O W O O", "tags": "111111010110011001101100110001111110100000001100101011010100010101000000212212122222111121121111122112211112221212222211212122112222211111212211111111111111111111111111111111111111111111", "positions_angstrom": [[2.558, 2.628, 13.789], [7.76, 8.362, 17.195], [10.229, 10.167, 11.104], [1.673, 0.458, 9.647], [9.579, 3.844, 10.449], [0.839, 4.529, 12.206], [4.453, 9.65, 6.854], [0.735, 2.123, 11.388], [8.537, 1.467, 6.405], [9.091, 6.44, 11.095], [3.939, 5.98, 12.362], [7.376, 3.233, 5.092], [0.946, 4.693, 7.094], [3.731, 2.806, 12.606], [5.43, 0.121, 10.602], [6.876, 3.673, 9.016], [5.668, 2.308, 6.617], [6.286, 9.407, 11.19], [1.89, 1.959, 10.254], [7.638, 4.477, 6.133], [7.349, 4.832, 10.011], [6.972, 2.118, 9.534], [7.037, 1.801, 5.877], [3.736, 7.984, 8.913], [1.318, 3.228, 14.7], [0.148, 10.335, 9.551], [4.227, 7.091, 6.506], [0.634, 2.072, 6.685], [2.06, 8.692, 6.987], [7.786, 9.921, 11.0], [4.007, 4.388, 12.477], [4.239, 6.304, 10.81], [8.927, 5.872, 17.993], [10.447, 2.771, 13.986], [10.303, 6.599, 13.423], [10.15, 5.696, 7.118], [8.921, 6.162, 12.687], [1.544, 3.213, 7.423], [5.978, 0.838, 9.264], [6.539, 0.26, 5.5], [0.088, 8.867, 8.82], [5.784, 6.479, 8.482], [7.687, 3.846, 7.631], [4.573, 2.698, 7.743], [6.246, 7.716, 13.536], [4.929, 7.177, 9.653], [0.469, 8.68, 7.238], [9.09, 5.178, 5.992], [5.055, 6.656, 13.338], [5.279, 3.87, 8.658], [6.066, 8.076, 10.344], [10.352, 9.984, 6.462], [3.238, 2.237, 11.152], [8.919, 10.485, 11.995], [9.738, 0.863, 8.592], [1.151, 5.684, 13.292], [5.798, 6.813, 6.875], [8.922, 5.264, 10.007], [4.536, 1.378, 8.699], [9.944, 0.983, 6.992], [3.575, 8.362, 7.324], [7.654, 6.976, 13.249], [6.461, 5.6, 6.046], [0.945, 7.126, 15.891], [6.073, 9.755, 6.717], [5.922, 9.059, 12.707], [9.519, 5.755, 8.611], [6.605, 8.215, 6.565], [3.15, 3.108, 7.082], [6.627, 10.364, 8.132], [1.504, 2.949, 9.011], [10.481, 7.232, 6.72], [4.607, 1.312, 25.09], [8.365, 10.008, 20.975], [1.104, 8.033, 26.48], [1.102, 9.287, 24.897], [9.79, 0.128, 23.195], [6.353, 5.448, 25.38], [7.972, 2.207, 21.278], [1.107, 6.561, 25.092], [6.353, 4.074, 26.85], [8.1, 9.289, 24.897], [9.854, 5.45, 25.38], [4.606, 2.781, 26.482], [9.822, 5.428, 23.253], [3.155, 1.055, 21.54], [9.607, 1.17, 21.389], [9.972, 8.063, 22.542], [8.104, 6.564, 25.09], [6.321, 9.99, 23.216], [1.062, 10.409, 21.249], [1.107, 4.035, 24.9], [3.759, 7.661, 15.922], [8.472, 5.316, 20.779], [4.132, 3.814, 22.597], [1.052, 9.117, 22.843], [4.408, 8.289, 19.68], [2.856, 1.634, 26.908], [2.854, 4.074, 26.858], [3.832, 0.792, 16.536], [6.586, 6.21, 21.104], [9.849, 1.635, 26.907], [2.856, 6.885, 26.908], [4.475, 9.846, 21.043], [9.71, 9.116, 18.88], [7.577, 9.624, 19.069], [1.137, 0.34, 17.512], [6.354, 9.325, 26.855], [8.104, 1.317, 25.082], [4.604, 6.563, 25.088], [3.032, 10.387, 23.208], [9.852, 0.199, 25.381], [6.368, 2.692, 20.286], [6.353, 6.882, 26.907], [9.854, 6.885, 26.906], [4.61, 9.288, 24.895], [4.601, 4.036, 24.899], [2.854, 0.199, 25.38], [5.586, 9.345, 18.106], [6.598, 7.877, 19.805], [1.103, 1.312, 25.097], [4.601, 8.933, 22.844], [4.606, 8.033, 26.48], [2.561, 2.64, 22.451], [2.854, 9.326, 26.849], [8.104, 2.783, 26.476], [1.383, 9.67, 19.282], [2.975, 5.332, 23.244], [8.104, 4.041, 24.894], [6.359, 1.632, 26.905], [8.103, 8.033, 26.481], [9.852, 4.076, 26.851], [6.356, 0.196, 25.379], [6.372, 0.793, 19.424], [2.721, 0.872, 19.576], [2.655, 6.404, 21.578], [8.17, 9.037, 22.788], [1.775, 2.589, 16.1], [1.104, 2.784, 26.484], [4.668, 7.176, 21.482], [2.855, 5.446, 25.385], [9.849, 9.326, 26.852], [2.386, 8.108, 20.43], [8.357, 1.337, 15.028], [6.252, 4.925, 19.244], [6.101, 1.92, 16.349], [4.888, 2.168, 13.524], [7.624, 3.054, 18.437], [8.82, 1.636, 12.156], [6.392, 5.932, 16.799], [1.189, 7.797, 18.266], [1.436, 4.846, 14.668], [2.267, 5.4, 17.334], [9.913, 3.15, 12.18], [4.681, 2.669, 18.946], [5.981, 4.471, 21.916], [10.383, 3.112, 21.729], [7.836, 3.972, 16.175], [8.744, 4.535, 12.836], [0.777, 2.044, 17.946], [3.572, 4.8, 20.677], [3.758, 4.406, 18.523], [7.087, 7.374, 22.591], [1.927, 3.268, 18.627], [4.109, 2.389, 15.482], [4.916, 2.082, 21.615], [9.977, 4.838, 21.643], [2.475, 6.509, 12.844], [8.099, 0.412, 17.388], [4.24, 6.722, 18.339], [5.614, 7.756, 16.831], [4.32, 3.956, 16.614], [9.779, 7.816, 17.35], [9.9, 9.1, 15.859], [2.668, 7.906, 23.015], [7.48, 4.864, 17.773], [3.198, 9.299, 18.357], [4.425, 0.653, 18.375], [8.222, 9.754, 15.359], [7.854, 2.07, 16.57], [9.833, 2.624, 17.068], [0.838, 5.705, 20.881], [10.384, 1.502, 19.468], [2.336, 7.104, 16.954], [8.752, 9.767, 13.414], [6.432, 8.385, 15.022]]}, "structure_after_r2SCAN": {"cell_angstrom": [10.5, 10.5, 32.0], "elements": "O O O O O O O O O O Si O O Si O Si O Si Si Si O O Si O Si Si O O O O O O O O O Si Si Si Si O O O O Si Si Si Si O O O O O O Si O Si Si Si O Si Si O O O Si O O O O O O O O O Hf O O Hf O O O O Hf Hf O Hf Hf O O O O O O O Hf Hf Hf O O O Hf O O O O Hf O O O O O Hf Hf O O O O Hf O O O Hf Hf O O Hf Hf O O O Hf O Hf O O Hf Hf O Hf O Hf O O O O O O O O O O O O W O O O O O W O Zr O O Zr O W O O O Zr O Zr O O W O Zr Zr W O O O W O O", "tags": "111111010110011001101100110001111110100000001100101011010100010101000000212212122222111121121111122112211112221212222211212122112222211111212211111111111111111111111111111111111111111111", "positions_angstrom": [[2.754, 2.613, 13.748], [8.036, 8.136, 17.225], [10.264, 10.148, 11.088], [1.694, 0.443, 9.599], [9.629, 3.791, 10.481], [0.917, 4.468, 12.27], [4.453, 9.65, 6.854], [0.8, 2.07, 11.376], [8.537, 1.467, 6.405], [9.221, 6.351, 11.144], [4.011, 5.928, 12.368], [7.376, 3.233, 5.092], [0.946, 4.693, 7.094], [3.871, 2.759, 12.514], [5.451, 0.101, 10.607], [6.876, 3.673, 9.016], [5.668, 2.308, 6.617], [6.321, 9.398, 11.217], [1.932, 1.937, 10.218], [7.638, 4.477, 6.133], [7.398, 4.814, 10.015], [6.965, 2.12, 9.535], [7.037, 1.801, 5.877], [3.736, 7.984, 8.913], [1.492, 3.076, 14.693], [0.161, 10.335, 9.538], [4.227, 7.091, 6.506], [0.634, 2.072, 6.685], [2.06, 8.692, 6.987], [7.808, 9.935, 10.991], [4.173, 4.335, 12.399], [4.209, 6.334, 10.816], [9.415, 5.716, 18.059], [10.616, 2.636, 13.975], [10.37, 6.481, 13.555], [10.15, 5.696, 7.118], [9.021, 6.07, 12.733], [1.544, 3.213, 7.423], [5.978, 0.838, 9.264], [6.539, 0.26, 5.5], [0.088, 8.867, 8.82], [5.784, 6.479, 8.482], [7.687, 3.846, 7.631], [4.573, 2.698, 7.743], [6.342, 7.647, 13.553], [4.93, 7.184, 9.66], [0.469, 8.68, 7.238], [9.09, 5.178, 5.992], [5.143, 6.611, 13.308], [5.279, 3.87, 8.658], [6.064, 8.077, 10.362], [10.352, 9.984, 6.462], [3.295, 2.22, 11.082], [8.964, 10.428, 12.003], [9.738, 0.863, 8.592], [1.227, 5.571, 13.41], [5.798, 6.813, 6.875], [8.983, 5.215, 10.024], [4.536, 1.378, 8.699], [9.944, 0.983, 6.992], [3.575, 8.362, 7.324], [7.732, 6.881, 13.229], [6.461, 5.6, 6.046], [1.383, 7.204, 16.055], [6.073, 9.755, 6.717], [6.028, 9.024, 12.753], [9.519, 5.755, 8.611], [6.605, 8.215, 6.565], [3.15, 3.108, 7.082], [6.627, 10.364, 8.132], [1.504, 2.949, 9.011], [10.481, 7.232, 6.72], [5.195, 0.947, 25.143], [8.868, 9.754, 21.014], [1.693, 7.668, 26.532], [1.69, 8.922, 24.949], [10.301, -0.15, 23.223], [6.942, 5.083, 25.432], [8.579, 1.985, 21.167], [1.695, 6.196, 25.144], [6.941, 3.708, 26.902], [8.689, 8.924, 24.949], [10.442, 5.085, 25.432], [5.194, 2.416, 26.534], [10.509, 5.073, 23.322], [3.771, 0.578, 21.617], [10.175, 0.864, 21.415], [10.507, 7.788, 22.619], [8.692, 6.199, 25.142], [6.918, 9.793, 23.332], [1.614, 10.105, 21.318], [1.696, 3.67, 24.952], [4.182, 7.107, 16.052], [8.984, 5.137, 21.005], [4.666, 3.419, 22.621], [1.698, 8.74, 22.883], [4.737, 8.088, 19.753], [3.444, 1.269, 26.96], [3.442, 3.71, 26.91], [4.436, 0.685, 16.495], [7.058, 5.987, 21.105], [10.438, 1.27, 26.959], [3.444, 6.52, 26.96], [5.163, 9.418, 21.258], [9.982, 9.118, 18.741], [7.931, 9.404, 19.105], [1.737, -0.047, 17.467], [6.942, 8.96, 26.908], [8.693, 0.952, 25.134], [5.193, 6.198, 25.141], [3.614, 9.983, 23.28], [10.44, -0.166, 25.433], [6.926, 2.548, 20.332], [6.941, 6.517, 26.959], [10.442, 6.52, 26.958], [5.199, 8.923, 24.947], [5.19, 3.671, 24.951], [3.442, -0.166, 25.432], [5.807, 9.106, 18.23], [7.098, 7.663, 19.847], [1.692, 0.946, 25.149], [5.376, 8.438, 22.948], [5.194, 7.668, 26.532], [3.151, 2.18, 22.513], [3.443, 8.961, 26.901], [8.692, 2.418, 26.528], [1.684, 9.336, 19.307], [3.528, 4.944, 23.261], [8.693, 3.676, 24.946], [6.947, 1.267, 26.957], [8.692, 7.668, 26.533], [10.441, 3.711, 26.904], [6.945, -0.169, 25.432], [6.853, 0.593, 19.501], [3.518, 0.14, 19.571], [3.196, 6.043, 21.643], [8.722, 8.808, 22.842], [1.99, 2.308, 16.027], [1.692, 2.42, 26.536], [5.12, 6.768, 21.369], [3.443, 5.082, 25.437], [10.438, 8.961, 26.904], [2.821, 7.906, 20.561], [8.825, 1.098, 14.989], [6.966, 4.719, 19.338], [6.515, 2.181, 15.899], [5.052, 2.063, 13.348], [7.983, 2.789, 18.323], [8.884, 1.582, 12.209], [6.857, 5.597, 16.803], [1.242, 7.465, 18.528], [1.494, 4.704, 14.785], [2.517, 5.326, 17.778], [10.004, 3.083, 12.209], [5.284, 2.551, 18.883], [6.491, 4.192, 21.9], [10.949, 2.816, 21.651], [8.615, 3.813, 16.193], [8.828, 4.44, 12.892], [1.248, 1.626, 17.848], [4.024, 4.402, 20.688], [4.105, 4.195, 18.545], [7.262, 7.312, 22.658], [2.477, 2.756, 18.573], [4.408, 2.272, 15.37], [5.452, 1.775, 21.533], [10.547, 4.554, 21.687], [2.561, 6.375, 12.969], [7.961, 0.224, 17.202], [4.856, 6.391, 18.527], [6.014, 7.426, 16.98], [4.436, 3.799, 16.567], [10.125, 7.668, 17.32], [10.077, 8.943, 15.794], [3.284, 7.512, 23.081], [8.026, 4.647, 17.773], [3.324, 8.509, 18.125], [5.066, 0.641, 18.352], [8.388, 9.545, 15.336], [8.193, 1.934, 16.416], [10.158, 2.067, 17.186], [1.368, 5.447, 20.893], [11.081, 0.994, 19.489], [2.727, 7.009, 17.194], [8.818, 9.608, 13.362], [6.574, 8.196, 15.078]]}, "run_times": ["melt and quench of 2 cells with the learned potential PET-MAD, 64 runs (186 atoms): 4,592 to 6,851 s each on 4 vCPUs (AMD EPYC).", "r²SCAN relaxation, 128 runs (186 atoms): 148 to 1,033 s each on 16 vCPUs (AMD EPYC, Intel Xeon).", "HSE06 single point, 4 runs (186 atoms): 611 to 1,264 s each on 16 vCPUs (AMD EPYC, Intel Xeon)."]}